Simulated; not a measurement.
{"formula": "Li2Cr(PO4)2", "space_group": "Cc", "property": "Bader charges", "method": {"name": "r²SCAN+U (U = 1 eV on Cr), with Bader's analysis of the density", "program": "our DFT code", "known_error": "In our tests on over 100 crystals, our DFT code's and VASP's mean charges of an element differed by 0.01 e in the median, and by about 0.3 e at most, in perchlorates, where our DFT code's match a calculation with all the electrons."}, "notes": ["Sites are numbered by element in the order of the structure's list, and are given only where an element's atoms differ by 0.05 e or more.", "A Bader charge is not an oxidation state: in a salt it's usually smaller, and in an alloy it also counts how the atoms share the space.", "Our own script averages the atoms' charges, and gives any maximum of the density on a bond between two like atoms of a non-metal or metalloid to those atoms.", "The remaining notes are on the crystal's structure and ground state.", "r²SCAN+U can choose the wrong magnetic order, or give one to a crystal that really has none."], "caution": "The crystal's structure or ground state is in some doubt; see the notes after the results.", "structure": {"cell": {"a": 8.803, "b": 4.687, "c": 15.284, "beta": 98.74}, "sites": [["Li", "4a", 0, 0.177, 0], ["Li", "4a", 0.1789, 0.2183, 0.3821], ["Cr", "4a", 0.1302, 0.2898, 0.1924], ["P", "4a", 0.2798, 0.1902, 0.5892], ["P", "4a", 0.4842, 0.2676, 0.295], ["O", "4a", 0.0265, 0.0363, 0.722], ["O", "4a", 0.0315, 0.0993, 0.885], ["O", "4a", 0.0757, 0.4834, 0.2914], ["O", "4a", 0.1749, 0.0747, 0.0906], ["O", "4a", 0.2367, 0.4021, 0.6585], ["O", "4a", 0.2658, 0.3165, 0.4975], ["O", "4a", 0.3127, 0.1845, 0.278], ["O", "4a", 0.4482, 0.0919, 0.6147]], "relaxed_in": "r²SCAN+U (U = 1 eV on Cr)", "starting_structure": "a calculated one from the Alexandria database"}, "values": {"mean_charges_e": {"Li": 0.91, "Cr": 2.18, "P": 3.89, "O": -1.47}, "charges_of_unlike_sites_e": {"O1": -1.4, "O2": -1.59, "O3": -1.42, "O4": -1.46, "O5": -1.36, "O6": -1.59, "O7": -1.49, "O8": -1.47}, "mean_basin_volumes_Å3": {"Li": 3.4, "Cr": 6.8, "P": 2.8, "O": 16.0}}, "ground_state": {"method": "r²SCAN+U", "program": "our DFT code", "energy_above_hull_meV_per_atom": 52, "magnetic_order": "ferromagnetic", "kind_of_order_is_decided_in_this_method": false}, "notes_on_the_results": {"notes": ["The basins leave out 5% of the cell, where the density is under 0.001 electrons per bohr³.", "The remaining notes are on the crystal's structure and ground state.", "The magnetic order is undecided, since the lowest states are too close to rank with confidence.", "In our tests on oxides of tetravalent or pentavalent Cr, so narrow a gap in r²SCAN with a U was typically a quarter of HSE06's. So it may be several times too narrow, though the only one that we could set against measurement was too wide."]}, "run_times": {"this_property": ["Our DFT code, r²SCAN+U single point with Bader charges (26 atoms, 128 k-points, spin-polarised): 84 s on 16 vCPUs (Intel Xeon)."]}}